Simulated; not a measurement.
{"formula": "Tl3Al2F9", "space_group": "R-3c", "property": "electric field gradients and quadrupole couplings", "method": {"name": "r²SCAN", "program": "dft", "known_error": "In our tests on 74 crystals, 83 quadrupole couplings of various elements lay typically 10% from the measured ones, and within 25% four times in five, though small ones can be far off."}, "notes": ["The gradients are for atoms at rest. Vzz is the tensor's principal value of largest size. A coupling is the size of eQVzz/h, for the isotope's tabulated quadrupole moment Q (Stone, IAEA, INDC(NDS)-0833, 2021). A site's number counts its element's sites in the structure's order.", "Spin–orbit coupling is left out, which can move the gradients at and beside Tl. In our tests it moved some heavy elements' by next to nothing, and Bi's in Bi₂Se₃ by over half.", "We haven't compared a gradient at Tl with measurement, so the known error doesn't cover it.", "The remaining notes are on the crystal's structure and ground state.", "Without spin–orbit coupling, the gap in r²SCAN of a halide of Tl or Pb is typically about 10% too narrow.", "With spin–orbit coupling a gap in r²SCAN is usually too narrow, so it needn't be nearer the real one than the gap without."], "structure": {"cell": {"a": 10.302, "c": 14.103}, "sites": [["Tl", "18e", 0.3466, 0, 0.25], ["Al", "12c", 0, 0, 0.1545], ["F", "18e", 0.8677, 0, 0.25], ["F", "36f", 0.002, 0.1507, 0.403]], "relaxed_in": "r²SCAN", "starting_structure": "a calculated one from the Alexandria database"}, "values": {"sites": {"Tl": {"Vzz_1e21_V_per_m2": 3.61, "asymmetry": 0.11}, "Al": {"Vzz_1e21_V_per_m2": 0.95, "asymmetry": 0.0, "Vzz_axis": "along c", "isotope": "27Al", "quadrupole_coupling_size_MHz": 3.37, "highest_NQR_line_MHz": 1.01}, "F1": {"Vzz_1e21_V_per_m2": -6.32, "asymmetry": 0.26}, "F2": {"Vzz_1e21_V_per_m2": 5.89, "asymmetry": 0.37}}}, "ground_state": {"method": "r²SCAN", "program": "dft", "energy_above_hull_meV_per_atom": 29, "magnetic_order": "none"}, "notes_on_the_results": {"notes": ["By Löwdin's projections, Al's p orbital along the axis of Vzz holds 0.36 electrons, and the two across it 0.39 each on average. These counts move charge from anions to cations, so they compare only between sites with like neighbours, and to about 0.03 electron. In our tests an imbalance of under 0.2 electron followed the gradient poorly."]}, "run_times": {"this_property": ["r²SCAN single point with electric field gradients (28 atoms, 108 k-points): 8 s on 16 vCPUs (Intel Xeon).", "r²SCAN single point (28 atoms, 108 k-points): 13 s on 16 vCPUs (Intel Xeon).", "Together these used 5.6 vCPU-minutes."]}}